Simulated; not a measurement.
{"formula": "Fe5SiB2", "space_group": "I4/mcm", "property": "surface energy and work function", "of": {"face": "(1 1 0)", "terminations": ["2 Fe, with Fe2Si2 at 0.64 Å beneath it as cut", "B, with Fe4B2 at 0.92 Å beneath it as cut"]}, "method": {"name": "r²SCAN on a slab", "program": "dft", "known_error": "In our r²SCAN tests on four faces of Fe and Ni, work functions were 0.25 to 1.0 eV too low, and Fe's mean surface energy matched measurement; other magnets' are untested."}, "notes": ["The slab was started in the crystal's magnetic order, and no other was tried at the face.", "The surface stress is rough: in our test on one face of a metal, it went from 0.8 to 1.9 N/m with the mesh and the thickness.", "The moments are sizes, for each element's outermost atoms, however deep those lie. Each is within a sphere whose radius is about 0.4 of its atom's shortest bond, so a change in that bond at the face changes the value by that alone.", "The cut breaks 34.8 Fe–Fe (2.50 to 2.92 Å), 24.8 Fe–B (2.15 to 2.22 Å) and 9.9 Fe–Si (2.36 Å) bonds per nm², for the two new faces together.", "The slab's two sides differ, so its energy and stress are their means, and any pair of numbers is in the order of the terminations.", "The slab is bare and stoichiometric. A learned potential (PET-OMat) chose its cut and starting positions, from which r²SCAN relaxed it, with its middle held. A reconstruction may have been missed, and no other thickness was tried.", "The remaining notes are on the crystal's structure and ground state.", "r²SCAN can give a metal moments that are too large, or that the real one lacks, and can choose the wrong order."], "structure": {"cell": {"a": 5.549, "c": 10.262}, "sites": [["Fe", "4c", 0, 0, 0], ["Fe", "16l", 0.1683, 0.6683, 0.1381], ["Si", "4a", 0, 0, 0.25], ["B", "8h", 0.3825, 0.8825, 0]], "relaxed_in": "r²SCAN", "starting_structure": "a calculated one from the Materials Project", "slab": {"atoms": 48, "thickness_A": 11.8, "surface_cell": {"a": 6.46, "b": 6.46, "gamma": 105.2}}}, "values": {"mean_surface_energy_J_per_m2": 2.43, "work_function_eV": [4.63, 4.94], "mean_tensile_surface_stress_averaged_over_directions_N_per_m": 3.2, "outer_atoms_move_out_from_slab_middle_A": [{"Fe": -0.22}, {"B": -0.2}], "moment_within_spheres_of_topmost_atoms_μB": [{"Fe": 2.41}, {"Fe": 2.4}], "their_moment_within_spheres_in_the_crystal_μB": [{"Fe": 2.29}, {"Fe": 2.29}]}, "ground_state": {"method": "r²SCAN", "program": "dft", "energy_above_hull_meV_per_atom": 0, "magnetic_order": "ferromagnetic"}, "notes_on_the_results": {"notes": ["Another cut of this face gives 2.54 J/m², as the mean of its two sides."]}, "run_times": {"this_property": ["The learned potential PET-OMat, first guess at the structure, which DFT may not use (16 atoms): 8 s on 4 vCPUs (Intel Xeon).", "The learned potential PET-OMat, screening and relaxations of candidate slabs, 3 runs (at most 96 atoms): from 64 s (1 face) to 2.6 min (13 faces) on 16 vCPUs, summing to 5.5 min.", "r²SCAN relaxation in a fixed cell, 7 runs (spin-polarised, cell with vacuum): from 2.8 min (32 atoms, 49 k-points, 4 steps) to 5.0 h (96 atoms, 28 k-points, 6 steps) on 16 vCPUs, summing to 11 h.", "r²SCAN single point, 10 runs (spin-polarised): from 2.6 min (32 atoms, 100 k-points, cell with vacuum) to 24 min (48 atoms, 90 k-points, cell with vacuum) on 16 vCPUs, summing to 1.8 h.", "r²SCAN single point, 3 runs (spin-polarised): from 7.2 min (32 atoms, 765 k-points) to 67 min (96 atoms, 45 k-points, cell with vacuum) on 32 vCPUs (AMD EPYC), summing to 98 min.", "Together these used 251 vCPU-hours.", "These runs were for 7 cuts of its faces together."]}}